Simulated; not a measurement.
{"formula": "Na2WO4", "space_group": "Fd-3m", "property": "the electronic and static permittivities, Born charges and optical vibrations at Γ", "method": {"name": "the dielectric response, starting from the crystal as relaxed in r²SCAN", "program": "our DFT code", "run_in": "r²SCAN", "as_run": ["Our DFT code calculated the response to a field and the vibrations at Γ by perturbation theory in r²SCAN, for the relaxed crystal."], "by_quantity": ["birefringence: r²SCAN, of the electrons alone, at long wavelengths; in size", "refractive index: r²SCAN, of the electrons alone, at long wavelengths"], "in_general": "Perturbation theory gives the electronic permittivity and, except in most magnets, the Born charges. Where it can't take the ground state's functional, another stands in. Harmonic vibrations give the ions' part. Against measurements, r²SCAN's electronic permittivity was typically 5% off (HSE06's 2%), at worst 31% high or 66% low, and the top frequency 3%. Across 120 crystals, r²SCAN's static permittivity was typically 4% off below 20, and 21% above. Our DFT code gives the electrons' response and force constants. A repeat uses VASP. Our own scripts take slopes where runs give only forces or Berry phases, impose symmetry and sum rules, find the modes, and apply Gonze and Lee's formulas."}, "notes": ["Our DFT code calculated the response to a field and the vibrations at Γ by perturbation theory in r²SCAN, for the relaxed crystal."], "structure": {"origin_choice": 2, "cell": {"a": 9.089}, "sites": [["Na", "16c", 0, 0, 0], ["W", "8b", 0.375, 0.375, 0.375], ["O", "32e", 0.2617, 0.2617, 0.2617]], "relaxed_in": "r²SCAN", "starting_structure": "a measured one from the Crystallography Open Database"}, "values": {"electronic_permittivity": 2.73, "static_permittivity": 5.6, "refractive_index": 1.653, "birefringence": 0, "lowest_optical_vibration_at_Γ_in_cm⁻¹": 95, "highest_vibration_at_Γ_without_the_longitudinal_shift_in_cm⁻¹": 942, "highest_vibration_at_Γ_with_the_longitudinal_shift_in_cm⁻¹": 942}, "notes_on_the_results": {"notes": ["Electronic permittivity ε∞, with the ions held: 2.73. Well below the gap and above the vibrations, the mean gives a refractive index of 1.653.", "Born charges in e, as means over directions: Na +1.23 (principal values +0.79, +1.45 and +1.45), W +3.33, O −1.45 (principal values −2.54, −0.90 and −0.90).", "Static permittivity, with the ions free and the cell held: 5.64. Of the 2.90 that the ions add to the mean, 1.04 comes from the vibration at 230 cm⁻¹ (kinetic energy 95% Na), 0.71 from that at 300 cm⁻¹ (84% O) and 0.70 from that at 170 cm⁻¹ (80% Na and 16% W). The polar vibrations' mean frequency, weighted by what each adds and taken over inverse squares, is 235 cm⁻¹.", "Optical vibrations at Γ, without the longitudinal shift, in cm⁻¹: 95 (×3), 131 (×3), 170* (×3), 175 (×3), 206 (×2), 230* (×3), 244 (×3), 285, 300* (×3), 316 (×2), 380 (×3), 386 (×2), 818 (×3), 833* (×3), 937, 942. Those marked * are infrared-active. The lowest one's kinetic energy is 82% W and 18% O, and the highest one's 100% O. With the field that a long polar wave brings, the polar vibrations reach 905 cm⁻¹ at most, so the highest frequency is still the 942 of one that isn't polar."]}, "run_times": {"this_calculation": ["Our DFT code, r²SCAN DFPT Γ-point phonons, permittivity and Born charges with their ground state (14 atoms, 4×4×4 k-mesh): 74 s on 16 vCPUs (Intel Xeon)."]}}